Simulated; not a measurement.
{"formula": "Hf2SbAs", "space_group": "R3m", "property": "Mössbauer parameters", "of": {"nucleus": "121Sb"}, "method": {"name": "r²SCAN", "program": "dft", "known_error": "In our tests its isomer shifts missed 16 measured ones by 0.5 mm/s on average, and its quadrupole couplings missed 83 measured ones of various elements, three of them Sb's, by 10% in the median."}, "notes": ["The parameters are for atoms at rest. Velocities are for the γ ray of 37.13 keV. The coupling is eQVzz, for the ground level's tabulated quadrupole moment Q of −543 mb (Stone, IAEA, INDC(NDS)-0833, 2021).", "The isomer shift is against InSb, from the density at the nucleus by a straight line that is fitted to the measured shifts of 16 sites. In our tests that line put InSb itself at +0.47 mm/s, and not at zero. How well it ranks similar crystals hasn't been tested.", "Spin–orbit coupling is left out, which can move the gradients at and beside Hf and Sb. In our tests it moved some heavy elements' by next to nothing, and Bi's in Bi₂Se₃ by over half."], "caution": "The crystal's structure or ground state is in some doubt; see the notes after the results.", "structure": {"cell": {"a": 3.845, "c": 20.312}, "sites": [["Hf", "3a", 0, 0, 0], ["Hf", "3a", 0, 0, 0.1885], ["Sb", "3a", 0, 0, 0.4268], ["As", "3a", 0, 0, 0.5959]], "relaxed_in": "r²SCAN", "starting_structure": "a calculated one from the Alexandria database"}, "values": {"sites": {"Sb": {"isomer_shift_mm_per_s": 1.64, "quadrupole_coupling_mm_per_s": 0.18, "Vzz_1e21_V_per_m2": -0.4, "asymmetry": 0, "Vzz_axis": "along c"}}}, "ground_state": {"method": "r²SCAN", "program": "dft", "energy_above_hull_meV_per_atom": 52, "magnetic_order": "none"}, "notes_on_the_results": {"notes": ["By Löwdin's projections, Sb's valence shell holds 1.50 s and 3.71 p electrons, of which the p orbital along the axis of Vzz holds 1.26 electrons, and the two across it 1.23 each on average. These counts move charge from anions to cations, so they compare only between sites with like neighbours, and to about 0.03 electron. In our tests an imbalance of under 0.2 electron followed the gradient poorly. In a few test crystals an s electron was worth about −19 mm/s of shift, and a p electron +1.", "The remaining notes are on the crystal's structure and ground state.", "The crystal lies 52 meV per atom above another structure of this formula, one built by analogy with a form of Hf₂SbP, in space group P6_3/mmc."]}, "run_times": {"this_property": ["r²SCAN single point with electric field gradients (4 atoms, 13,500 k-points): 92 s on 16 vCPUs (Intel Xeon).", "r²SCAN single point with electric field gradients (4 atoms, 4,624 k-points): 1.7 min on 4 vCPUs (Intel Xeon).", "r²SCAN single point (4 atoms, 2,916 k-points): 73 s on 4 vCPUs (Intel Xeon).", "Together these used 36 vCPU-minutes."]}}